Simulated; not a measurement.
{"formula": "Rb2LiAlCl6", "space_group": "Fm-3m", "property": "refractive index and optical absorption", "method": {"name": "r²SCAN+rVV10 by independent particles, moved to HSE06's gap, without excitons, local fields, phonons or spin–orbit coupling", "program": "dft", "known_error": "In our tests on 54 crystals with direct gaps over 1.2 eV, it missed the refractive index measured below the gap by 3% on average, while Abbe numbers were about a quarter too high, and absorption near the edge was often only half the measured."}, "notes": ["The onsets rest on HSE06's gap, which is too narrow in such halides, and leave out excitons, which lower a real edge and so take back part of that error. In our tests on five, that gap lay from 1.5 eV under the measured edge of absorption to 0.3 above it.", "The remaining notes are on the crystal's structure and ground state.", "The gap of a halide in r²SCAN+rVV10 is typically 25 to 35% too narrow, by our tests."], "structure": {"cell": {"a": 9.783}, "sites": [["Rb", "8c", 0.25, 0.25, 0.25], ["Li", "4a", 0, 0, 0], ["Al", "4b", 0.5, 0.5, 0.5], ["Cl", "24e", 0.2616, 0, 0]], "relaxed_in": "r²SCAN+rVV10", "starting_structure": "a calculated one from the Alexandria database"}, "values": {"refractive_index_at_long_wavelengths": 1.71, "electronic_permittivity": 2.94, "refractive_index_at_589_nm": 1.73, "abbe_number": 52, "onset_of_direct_absorption_at_1_per_μm_eV": 6.01, "onset_above_band_gap_eV": 0.51, "onset_of_direct_absorption_at_10_per_μm_eV": 6.85, "direct_absorption_at_589_nm_per_μm": 0, "efficiency_of_an_ideal_solar_cell_0.5_μm_thick_by_direct_absorption_percent": 0.0}, "ground_state": {"method": "r²SCAN+rVV10", "program": "dft", "energy_above_hull_meV_per_atom": 0, "magnetic_order": "none"}, "notes_on_the_results": {"notes": ["Every transition is moved up by 0.69 eV, which makes the least direct gap 5.50 eV, as in HSE06. That is also its band gap.", "The transition across r²SCAN+rVV10's least direct gap, at Γ, is forbidden or nearly so: its Kane energy 2|p|²/m is under 0.01 eV. The first transition at that point whose mean Kane energy is 1 eV or more lies 0.48 eV higher.", "Direct absorption that is under 1 per μm, but can still matter in a thick piece, begins at the least direct gap of 5.50 eV.", "Up to 13 eV, the mean ε₂, smoothed by 0.1 eV, has peaks of 0.61 at 6.9 eV and 6.7 at 9.9 eV."]}, "run_times": {"this_property": ["HSE06 single point with band energies (10 atoms, 3×3×3 k-mesh, bands at 3 k-points): 7 s on 16 vCPUs (AMD EPYC).", "r²SCAN+rVV10 single point with independent-particle optics (10 atoms, 4×4×4 k-mesh, 77 bands, k·p interpolation between the k-points): 32 s on 4 vCPUs (Intel Xeon).", "r²SCAN+rVV10 single point with independent-particle optics (10 atoms, 4×4×4 k-mesh, 1 k-point for the optics, 26 empty bands): 18 s on 4 vCPUs (Intel Xeon).", "Together these used 5.2 vCPU-minutes."]}}